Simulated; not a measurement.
{"formula": "CaMg2MoN4", "space_group": "Pmn2_1", "property": "electric field gradients and quadrupole couplings", "method": {"name": "r²SCAN", "program": "dft", "known_error": "In our tests on 74 crystals, 83 quadrupole couplings of various elements lay typically 10% from the measured ones, and within 25% four times in five, though small ones can be far off."}, "notes": ["The gradients are for atoms at rest. Vzz is the tensor's principal value of largest size. A coupling is the size of eQVzz/h, for the isotope's tabulated quadrupole moment Q (Stone, IAEA, INDC(NDS)-0833, 2021). A site's number counts its element's sites in the structure's order.", "The remaining notes are on the crystal's structure and ground state.", "The gap in r²SCAN is typically 20 to 30% too narrow, by our tests."], "caution": "Some of these results are doubtful; see the notes after them.", "values": {"sites": {"Ca": {"Vzz_1e21_V_per_m2": -2.3, "asymmetry": 0.1, "isotope": "43Ca", "quadrupole_coupling_size_MHz": 2.27, "highest_NQR_line_MHz": 0.486}, "Mg": {"Vzz_1e21_V_per_m2": 0.65, "asymmetry": 0.32, "isotope": "25Mg", "quadrupole_coupling_size_MHz": 3.12, "highest_NQR_line_MHz": 0.919}, "Mo": {"Vzz_1e21_V_per_m2": 5.2, "asymmetry": 0.96, "isotope": "95Mo", "quadrupole_coupling_size_MHz": 2.77, "highest_NQR_line_MHz": 0.737}, "N1": {"Vzz_1e21_V_per_m2": -0.65, "asymmetry": 0.11, "Vzz_axis": "at 28° to its shortest bond (to Mo)", "isotope": "14N", "quadrupole_coupling_size_MHz": 0.321, "highest_NQR_line_MHz": 0.25}, "N2": {"Vzz_1e21_V_per_m2": 0.33, "asymmetry": 0.75, "Vzz_axis": "along a", "isotope": "14N", "quadrupole_coupling_size_MHz": 0.161, "highest_NQR_line_MHz": 0.151}, "N3": {"Vzz_1e21_V_per_m2": -0.68, "asymmetry": 0.77, "Vzz_axis": "at 43° to its shortest bond (to Mo)", "isotope": "14N", "quadrupole_coupling_size_MHz": 0.338, "highest_NQR_line_MHz": 0.319}}}, "structure": {"cell": {"a": 7.186, "b": 5.843, "c": 5.317}, "sites": [["Ca", "2a", 0, 0.1676, 0], ["Mg", "4b", 0.2464, 0.3306, 0.4831], ["Mo", "2a", 0, 0.8128, 0.4731], ["N", "2a", 0, 0.1317, 0.5379], ["N", "2a", 0, 0.7837, 0.1267], ["N", "4b", 0.2117, 0.6689, 0.5936]], "relaxed_in": "r²SCAN", "starting_structure": "a calculated one from the Alexandria database"}, "ground_state": {"method": "r²SCAN", "program": "dft", "energy_above_hull_meV_per_atom": 1, "magnetic_order": "none"}, "notes_on_the_results": {"notes": ["By Löwdin's projections, N1's p orbital along the axis of Vzz holds 1.47 electrons, and the two across it 1.51 each on average; N2's p orbital along the axis of Vzz holds 1.53 electrons, and the two across it 1.46 each on average; N3's p orbital along the axis of Vzz holds 1.47 electrons, and the two across it 1.51 each on average. These counts move charge from anions to cations, so they compare only between sites with like neighbours, and to about 0.03 electron. In our tests an imbalance of under 0.2 electron followed the gradient poorly.", "Where the asymmetry is near 1, Vzz's sign and axis say little."]}, "run_times": {"this_property": ["r²SCAN single point with electric field gradients (16 atoms, 180 k-points): 25 s on 4 vCPUs (AMD EPYC).", "r²SCAN single point (16 atoms, 180 k-points): 34 s on 4 vCPUs (AMD EPYC).", "Together these used 3.9 vCPU-minutes."]}}